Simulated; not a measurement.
{"formula": "Mn2Ni9Sn", "space_group": "P4/mmm", "property": "electric field gradients and quadrupole couplings", "method": {"name": "r²SCAN", "program": "dft", "known_error": "In our tests on 74 crystals, none a known magnet or with a U, 83 quadrupole couplings lay typically 10% from the measured ones, but small ones can be far off, and in four salts with nearly degenerate d orbitals Fe's Mössbauer splittings were mostly 1.6 to 3 times too large."}, "notes": ["Spin–orbit coupling is left out, which can move the gradients at and beside Sn. In our tests it moved some heavy elements' by next to nothing, and Bi's in Bi₂Se₃ by over half.", "The gradients are those of the magnetic state, whose order, uneven filling of the orbitals or slight distortion can give a site a gradient or an asymmetry that the structure's symmetry forbids.", "The remaining notes are on the crystal's structure and ground state.", "r²SCAN can give a metal moments that are too large, or that the real one lacks, and can choose the wrong order."], "caution": "Some of these results are doubtful; see the notes after them.", "structure": {"cell": {"a": 3.609, "c": 10.738}, "sites": [["Mn", "2g", 0, 0, 0.3387], ["Ni", "1c", 0.5, 0.5, 0], ["Ni", "2e", 0, 0.5, 0.5], ["Ni", "2h", 0.5, 0.5, 0.3367], ["Ni", "4i", 0, 0.5, 0.1767], ["Sn", "1a", 0, 0, 0]], "relaxed_in": "r²SCAN", "starting_structure": "a calculated one from the Alexandria database"}, "values": {"sites": null}, "ground_state": {"method": "r²SCAN", "program": "dft", "energy_above_hull_meV_per_atom": 15, "magnetic_order": "ferromagnetic"}, "notes_on_the_results": {"notes": ["The gradients are for atoms at rest. Vzz is the tensor's principal value of largest size, in 10²¹ V/m², and η its asymmetry. C_Q is the size of eQVzz/h, for ⁵⁵Mn, which has spin 5/2 and Q = +330 mb (Stone, IAEA, INDC(NDS)-0833, 2021). A site's number counts its element's sites in the structure's order. None is given as a value, since a gradient at Mn didn't settle.", "The gradient at Mn didn't settle, since its Vzz of about +0.01 changes by 0.05 on a coarser mesh of k-points.", "Vzz at other sites: Ni1 −2.32, Ni2 +1.23 (with η = 0.93, so of unsure sign), Ni3 +1.15, Ni4 −0.62, Sn +1.54.", "At another element's site that isn't called unsure, a coarser mesh of k-points may change the gradient by up to a quarter, or by 0.04 × 10²¹ V/m² where it is small."]}, "run_times": {"this_property": ["r²SCAN single point with electric field gradients, 2 runs (12 atoms, spin-polarised): 23 s (588 k-points) and 80 s (1,296 k-points) on 16 vCPUs."]}}